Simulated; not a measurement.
{"formula": "Na2BeGeCl6", "space_group": "R3", "property": "refractive index and optical absorption", "method": {"name": "r²SCAN+rVV10 by independent particles, moved to HSE06's gap, without excitons, local fields, phonons or spin–orbit coupling", "program": "dft", "known_error": "In our tests on 54 crystals with direct gaps over 1.2 eV, it missed the refractive index measured below the gap by 3% on average, while Abbe numbers were about a quarter too high, and absorption near the edge was often only half the measured."}, "notes": ["The onsets rest on HSE06's gap, which is too narrow in such halides, and leave out excitons, which lower a real edge and so take back part of that error. In our tests on five, that gap lay from 1.5 eV under the measured edge of absorption to 0.3 above it.", "Coordinates of k are in the reciprocal axes of the conventional cell.", "The remaining notes are on the crystal's structure and ground state.", "The gap of a halide in r²SCAN+rVV10 is typically 25 to 35% too narrow, by our tests."], "values": {"refractive_index_at_long_wavelengths": 1.74, "electronic_permittivity": 3.04, "refractive_index_at_589_nm": 1.78, "refractive_index_at_589_nm_by_polarisation": {"across c": 1.8, "along c": 1.74}, "birefringence_at_long_wavelengths": 0.06, "birefringence_at_589_nm": 0.065, "abbe_number": 30, "onset_of_direct_absorption_at_1_per_μm_eV": 5.3, "onset_above_band_gap_eV": 0.09, "onset_of_direct_absorption_at_10_per_μm_eV": 5.32, "direct_absorption_at_589_nm_per_μm": 0, "efficiency_of_an_ideal_solar_cell_0.5_μm_thick_by_direct_absorption_percent": 0.0}, "structure": {"cell": {"a": 6.512, "c": 19.868}, "sites": [["Na", "3a", 0, 0, 0], ["Na", "3a", 0, 0, 0.4977], ["Be", "3a", 0, 0, 0.2526], ["Ge", "3a", 0, 0, 0.8054], ["Cl", "9b", 0.0203, 0.3058, 0.2529], ["Cl", "9b", 0.0249, 0.6776, 0.4128]], "relaxed_in": "r²SCAN+rVV10", "starting_structure": "a calculated one from the Alexandria database"}, "ground_state": {"method": "r²SCAN+rVV10", "program": "dft", "energy_above_hull_meV_per_atom": 44, "magnetic_order": "none"}, "notes_on_the_results": {"notes": ["Every transition is moved up by 0.62 eV, which makes the least direct gap 5.30 eV, as in HSE06. The band gap in HSE06 is 5.22 eV, and without phonons nothing is absorbed between the two.", "The transition across r²SCAN+rVV10's least direct gap, at the zone-boundary point k = (0.5, 0, 0.5), is allowed: its Kane energy 2|p|²/m is 1.15 eV, as a mean over polarisations (1.6 across c and 0.18 along c).", "Up to 12 eV, the mean ε₂, smoothed by 0.1 eV, has peaks of 5.1 at 5.7 eV, 3.4 at 7.6 eV, 3.7 at 9.1 eV and 4.9 at 11.2 eV."]}, "run_times": {"this_property": ["HSE06 single point with band energies (10 atoms, 25 k-points, bands at 4 k-points): 13 s on 16 vCPUs (Intel Xeon).", "r²SCAN+rVV10 single point with independent-particle optics (10 atoms, 81 k-points, 83 bands, k·p interpolation between the k-points): 31 s on 4 vCPUs (Intel Xeon).", "r²SCAN+rVV10 single point with independent-particle optics (10 atoms, 81 k-points, 1 k-point for the optics, 26 empty bands): 47 s on 4 vCPUs (Intel Xeon).", "Together these used 8.7 vCPU-minutes."]}}